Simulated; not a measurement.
{"formula": "Ag2SnSe3", "space_group": "Fdd2", "property": "electric field gradients and quadrupole couplings", "method": {"name": "r²SCAN+rVV10", "program": "dft", "known_error": "In our tests on 74 crystals, 83 quadrupole couplings of various elements lay typically 10% from the measured ones, and within 25% four times in five, though small ones can be far off."}, "notes": ["The gradients are for atoms at rest. Vzz is the tensor's principal value of largest size. A site's number counts its element's sites in the structure's order.", "Spin–orbit coupling is left out, which can move the gradients at and beside Sn. In our tests it moved some heavy elements' by next to nothing, and Bi's in Bi₂Se₃ by over half.", "The remaining notes are on the crystal's structure and ground state.", "r²SCAN+rVV10 puts Cu's and Ag's filled d levels too high, so such a compound's gap is typically 0.6 to 1.1 eV too narrow, and can close."], "caution": "Some of these results are doubtful; see the notes after them.", "structure": {"cell": {"a": 8.654, "b": 26.114, "c": 11.165}, "sites": [["Ag", "8a", 0, 0, 0], ["Ag", "8a", 0, 0, 0.4082], ["Ag", "16b", 0.0912, 0.1908, 0.4692], ["Sn", "16b", -0.0194, 0.3372, 0.468], ["Se", "16b", -0.0308, 0.4189, 0.3344], ["Se", "16b", 0.0478, 0.0952, 0.363], ["Se", "16b", 0.0284, 0.2409, 0.8351]], "relaxed_in": "r²SCAN+rVV10", "starting_structure": "a calculated one from the Alexandria database"}, "values": {"sites": {"Ag1": {"Vzz_1e21_V_per_m2": -8.63, "asymmetry": 0.51, "Vzz_axis": "at 23° to its shortest bond (to Se)"}, "Ag2": {"Vzz_1e21_V_per_m2": -8.6, "asymmetry": 0.55, "Vzz_axis": "towards a neighbouring Se"}, "Ag3": {"Vzz_1e21_V_per_m2": -12.1, "asymmetry": 0.75, "Vzz_axis": "at 12° to its shortest bond (to Se)"}, "Sn": {"Vzz_1e21_V_per_m2": -8.71, "asymmetry": 0.44}, "Se1": {"Vzz_1e21_V_per_m2": -29.4, "asymmetry": 0.36}, "Se2": {"Vzz_1e21_V_per_m2": 26.2, "asymmetry": 0.91}, "Se3": {"Vzz_1e21_V_per_m2": 28.4, "asymmetry": 0.45}}}, "ground_state": {"method": "r²SCAN+rVV10", "program": "dft", "energy_above_hull_meV_per_atom": 18, "magnetic_order": "none"}, "notes_on_the_results": {"notes": ["By Löwdin's projections, Ag1's d orbitals hold 9.89 electrons, and dxy + dx²−y² − (dxz + dyz)/2 − dz² is +0.03, with z along the axis of Vzz; Ag2's d orbitals hold 9.86 electrons, and dxy + dx²−y² − (dxz + dyz)/2 − dz² is +0.05, with z along the axis of Vzz; Ag3's d orbitals hold 9.87 electrons, and dxy + dx²−y² − (dxz + dyz)/2 − dz² is +0.06, with z along the axis of Vzz. These counts move charge from anions to cations, so they compare only between sites with like neighbours, and to about 0.03 electron. A positive imbalance makes Vzz more positive, but uneven p orbitals, which aren't counted, often outweigh it.", "Where the asymmetry is near 1, Vzz's sign and axis say little.", "The remaining notes are on the crystal's structure and ground state.", "The crystal's relaxation moved far from the starting structure."]}, "run_times": {"this_property": ["r²SCAN+rVV10 single point with electric field gradients (24 atoms, 72 k-points): 39 s on 16 vCPUs (AMD EPYC).", "r²SCAN+rVV10 single point (24 atoms, 72 k-points): 66 s on 16 vCPUs (AMD EPYC).", "Together these used 28 vCPU-minutes."]}}